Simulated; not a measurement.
{"formula": "Na2Ni3(PO4)2(OH)2", "space_group": "C2/m", "property": "band gap", "method": {"name": "HSE06, without phonons or spin–orbit coupling", "program": "dft", "known_error": "In our tests on 44 magnetic insulators of 3d metals, HSE06 missed the measured gap, mostly an edge of absorption, by 0.7 eV on average, and was usually too wide."}, "notes": ["Whether the gap is direct is judged in the zone of the magnetic cell, which is twice as large as the crystal's primitive cell and folds its bands.", "Excitations within a partly filled d shell can absorb light far below this gap.", "The remaining notes are on the crystal's structure and ground state.", "r²SCAN+U can choose the wrong magnetic order, or give one to a crystal that really has none."], "values": {"band_gap_eV": 5.33, "gap_type": "indirect, but nearly direct", "least_direct_gap_eV": 5.36, "sizes_of_the_largest_moments_within_atomic_spheres_μB": {"Ni": 1.71}}, "structure": {"cell": {"a": 14.238, "b": 5.679, "c": 4.941, "beta": 104.07}, "sites": [["Na", "4i", 0.2325, 0, 0.2863], ["Ni", "2a", 0, 0, 0], ["Ni", "4h", 0, 0.2677, 0.5], ["H", "4i", 0.1426, 0, 0.7534], ["P", "4i", 0.3742, 0, 0.9032], ["O", "4i", 0.0722, 0, 0.7113], ["O", "4i", 0.2639, 0, 0.8059], ["O", "4i", 0.4046, 0, 0.2277], ["O", "8j", 0.0881, 0.2749, 0.2173]], "relaxed_in": "r²SCAN+U (U = 2.4 eV on Ni)", "starting_structure": "a calculated one from the Materials Project"}, "ground_state": {"method": "r²SCAN+U", "program": "dft", "energy_above_hull_meV_per_atom": 0, "band_gap_eV": 4.02, "magnetic_order": "antiferromagnetic"}, "run_times": {"this_property": ["HSE06 single point with band energies (38 atoms, 18 k-points, bands at 7 k-points, spin-polarised): 2.2 min on 16 vCPUs (AMD EPYC)."]}}